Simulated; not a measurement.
{"formula": "Bi2O2(SO3)", "space_group": "P1", "property": "dielectric response", "method": {"name": "r²SCAN perturbation theory, at 0 K", "program": "dft", "known_error": "In our tests of r²SCAN on salts of Pb or Bi, without spin–orbit coupling, the static permittivity was typically 17% from the measured one and up to 68% (12 crystals), and no electronic permittivity under 10 was compared with a measurement."}, "notes": ["r²SCAN can greatly overstate the polar distortion of a salt of Pb or Bi, and the frequencies and the static permittivity may then be well off.", "The indices and the reflectance, at normal incidence, hold well below the gap and above the vibrations, and the polarisability is by Clausius and Mossotti's relation. A single permittivity is a mean over directions, and the single index and the reflectance follow from the mean electronic permittivity. The principal indices are listed lowest first, and the birefringence is their spread.", "Tensors have x along a and y in the plane of a and b, and a Born tensor is that of the atom at its site's listed position, with a row for each direction of the field. An element's sites are numbered in the structure's order.", "The listed frequencies are harmonic, at Γ and transverse, with each degenerate set given once. Stability away from Γ wasn't calculated.", "The static permittivity is for a cell that keeps its shape, so it leaves out any part from a piezoelectric strain.", "The remaining notes are on the crystal's structure and ground state.", "With spin–orbit coupling a gap in r²SCAN is usually too narrow, so it needn't be nearer the real one than the gap without."], "values": {"static_permittivity": 33.9, "electronic_permittivity": 5.1, "ionic_permittivity": 28.8, "refractive_index": 2.26, "principal_refractive_indices": [2.163, 2.277, 2.332], "birefringence": 0.169, "reflectance_below_the_gap": 0.149, "electronic_polarisability_Å3_per_formula_unit": 16.0, "static_permittivity_tensor": [[51.3, 3.0, -5.4], [3.0, 23.1, 0.7], [-5.4, 0.7, 27.5]], "electronic_permittivity_tensor": [[5.24, 0.04, -0.29], [0.04, 5.21, -0.14], [-0.29, -0.14, 4.85]], "born_charges_e": [{"site": "Bi1", "mean": 4.25, "tensor": [[4.35, 0.09, -0.17], [0.09, 4.38, -0.19], [-0.24, 0.21, 4.01]]}, {"site": "Bi2", "mean": 4.78, "tensor": [[5.31, -0.26, -0.14], [-0.18, 4.89, -0.1], [-0.38, -0.34, 4.15]]}, {"site": "S", "mean": 3.09, "tensor": [[3.01, -0.7, 0.18], [-0.64, 3.42, 0.78], [0.87, 0.87, 2.83]]}, {"site": "O1", "mean": -2.19, "tensor": [[-3.19, 0.52, -0.57], [0.71, -1.54, 0.18], [-0.82, 0.23, -1.84]]}, {"site": "O2", "mean": -2.66, "tensor": [[-2.58, -0.08, -0.43], [-0.23, -3.36, -0.68], [-0.46, -0.44, -2.05]]}, {"site": "O3", "mean": -2.34, "tensor": [[-1.91, 0.19, 0.17], [0.27, -1.72, -0.87], [0.29, -0.86, -3.4]]}, {"site": "O4", "mean": -2.12, "tensor": [[-1.41, 0.43, 0.49], [0.04, -3.29, 0.13], [0.46, -0.25, -1.67]]}, {"site": "O5", "mean": -2.8, "tensor": [[-3.57, -0.19, 0.46], [-0.05, -2.79, 0.75], [0.28, 0.57, -2.04]]}], "infrared_active_frequencies_cm-1": [64, 80, 94, 99, 106, 139, 190, 201, 205, 222, 295, 337, 354, 430, 454, 516, 522, 626, 862, 926, 1013], "permittivity_that_each_adds": [8.52, 2.71, 0.98, 0.73, 6.45, 0.9, 3.72, 1.31, 0.69, 0.45, 0.28, 0.42, 0.19, 0.5, 0.06, 0.11, 0.3, 0.05, 0.19, 0.15, 0.13], "other_optical_frequencies_cm-1": [], "highest_polar_longitudinal_frequency_cm-1": 1063}, "structure": {"cell": {"a": 4.154, "b": 4.244, "c": 6.966, "alpha": 105.49, "beta": 99.94, "gamma": 91.96}, "sites": [["Bi", "1a", 0, 0, 0], ["Bi", "1a", 0.4468, 0.3031, 0.6461], ["S", "1a", 0.7728, 0.5713, 0.3531], ["O", "1a", 0.1379, 0.5208, 0.3791], ["O", "1a", 0.5254, 0.8237, 0.8094], ["O", "1a", 0.644, 0.3762, 0.128], ["O", "1a", 0.7464, 0.9236, 0.355], ["O", "1a", 1.0029, 0.3303, 0.8113]], "relaxed_in": "r²SCAN", "starting_structure": "a calculated one from the Alexandria database"}, "ground_state": {"method": "r²SCAN", "program": "dft", "energy_above_hull_meV_per_atom": 102, "magnetic_order": "none"}, "notes_on_the_results": {"notes": ["Of the 28.8 that the ions add to the mean permittivity, 8.52 comes from the vibration at 64 cm⁻¹ (kinetic energy 70% Bi and 23% O), 6.45 from that at 106 cm⁻¹ (61% O, 19% Bi and 19% S) and 3.72 from that at 190 cm⁻¹ (85% O and 11% Bi). The polar vibrations' mean frequency, weighted by what each adds and taken over inverse squares, is 91 cm⁻¹.", "The lowest optical vibration's kinetic energy is 70% Bi and 23% O, and the highest one's 66% O and 34% S.", "The remaining notes are on the crystal's structure and ground state.", "Without spin–orbit coupling, a wide gap in r²SCAN of an oxide of Bi is typically within about 10% of the measured edge of absorption."]}, "run_times": {"this_property": ["r²SCAN DFPT Γ-point phonons, permittivity and Born charges with their ground state (8 atoms, 90 k-points, further k-points of its own for the field's response): 36 s on 16 vCPUs (AMD EPYC).", "r²SCAN DFPT Γ-point phonons with their ground state (8 atoms, 336 k-points): 54 s on 16 vCPUs (AMD EPYC).", "Together these used 24 vCPU-minutes."]}}